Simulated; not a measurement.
{"formula": "Na2CeNpSe4", "space_group": "P2/m", "property": "a calculation that gave no result", "of": {"calculation": "a calculation of field gradients", "settings": {"element": "Na", "spin_orbit": false}}, "method": {"name": "a calculation of field gradients, for the crystal as relaxed in r²SCAN+rVV10", "program": "dft"}, "notes": ["The remaining notes are on the crystal's structure and ground state.", "r²SCAN leaves the 4f electron of trivalent Ce at the Fermi level, which can make an insulator a metal. A partly filled 4f shell has several states in r²SCAN, and a calculation can end in one that is up to 0.1 eV per atom above the lowest.", "A partly filled 5f shell has several states in r²SCAN, and a calculation can end in one that is up to 0.1 eV per atom above the lowest, with another gap and another ranking of the magnetic orders.", "The ground state's moments on neptunium are the spins alone, without the orbital moments that spin–orbit coupling brings. The real moments on neptunium, and their order, may be quite different, or they may vanish.", "r²SCAN puts the filled 5f levels of neptunium too high and the empty ones too low, so the real gap may be much wider than r²SCAN's.", "r²SCAN+rVV10 can choose the wrong magnetic order, or give one to a crystal that really has none."], "structure": {"cell": {"a": 7.401, "b": 4.271, "c": 7.265, "beta": 109.84}, "sites": [["Na", "1a", 0, 0, 0], ["Na", "1e", 0.5, 0.5, 0], ["Ce", "1f", 0, 0.5, 0.5], ["Np", "1g", 0.5, 0, 0.5], ["Se", "2m", 0.2494, 0, 0.74], ["Se", "2n", 0.2564, 0.5, 0.2617]], "relaxed_in": "r²SCAN+rVV10", "starting_structure": "a calculated one from the Alexandria database"}, "ground_state": {"method": "r²SCAN+rVV10", "program": "dft", "energy_above_hull_meV_per_atom": 0, "magnetic_order": "antiferromagnetic"}, "notes_on_the_results": {"notes": ["The electrons settled in another state when they were calculated again."]}, "run_times": {"this_calculation": ["r²SCAN+rVV10 single point with electric field gradients, 2 runs (16 atoms, 100 k-points, spin-polarised): 5.6 to 9.2 min each on 16 vCPUs (Intel Xeon)."]}}